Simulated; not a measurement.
{"series": "Core levels of the products of the adsorption of MoO2Cl2 on Si(111)", "what_changes": "how the surface is ended", "about": "These values are gathered from the members' own records, and the series may have further members that aren't given here. A pair of members is compared in the methods that have both. The methods disagree on it if two put it in opposite orders, each by more than any stated margin, and it's otherwise too close to tell if one is within that margin. Signs are counted likewise. A percentage is null where the mean size is within the margin. Agreement between methods doesn't show that they're right.", "quantities": [{"quantity": "Mo 3d5/2 binding energy from the clean face's vacuum level, in eV", "methods_and_checks": ["Plane-wave PAW DFT in VASP 6.6.1, as the difference of total energies with and without a core hole, corrected on a surface for the hole's periodic images. Each functional takes the same structure, which r²SCAN+rVV10 in our DFT code relaxed, mostly from a learned potential's proposal. Each element's binding energies are tied to one measured line, so the functionals' agreement on their size shows little, and it's their changes between members that test them. The runs have a frozen core, and on our test molecules r²SCAN's 2p shifts of Al, Si, P and S were on average 6 to 7% larger than all-electron PySCF's, by up to 0.6 eV, and some metals' were off by as large a share or more. A small shift whose initial- and final-state parts nearly cancel can be off by a larger one. A member with unlike atoms of an element gives the sort that its note names. Unless the quantity names an element, that atom can be of another element from one member to the next, as the one that binds comes first. Outside metals each face has its own zero, its vacuum level, so a change of binding energy between faces includes that of their potentials, and spectra wouldn't show it as it stands. Members can differ in their site and coverage, and their own records have the known errors."], "members": [{"member": "bare Si(111), with adatoms and rest atoms (2×2)", "note": "3d5/2 of Mo in ClMoO2, bonded to 2 O and Cl, and to Si of the surface; its own record has a doubt; its sort is unchecked against measurements. Its energy was slow to settle, probably as electrons drifted into a level that the hole pulls down, so every functional's value may include some or all of that transfer.", "r²SCAN": 233.86, "HSE06": 233.92, "PBEsol": 233.76}, {"member": "Si(111), with one H on each top Si atom", "note": "3d5/2 of Mo in Cl2HMoO2, bonded to 2 O, H and 2 Cl, and to Si of the surface; its own record has a doubt; its sort is unchecked against measurements. Its energy was slow to settle, probably as electrons drifted into a level that the hole pulls down, so every functional's value may include some or all of that transfer.", "r²SCAN": 234.75, "HSE06": 235.1, "PBEsol": 234.45}, {"member": "Si(111), with one OH on each top Si atom", "note": "3d5/2 of Mo in Cl2MoO2, bonded to 2 O and 2 Cl, and to 2 O of the surface; its own record has a doubt; its sort is unchecked against measurements. Its energy was slow to settle, probably as electrons drifted into a level that the hole pulls down, so every functional's value may include some or all of that transfer. Its values, but for PBEsol's, are from a second start, which stops sooner, with less transfer of electrons, and where a transfer is real the first may be the better.", "HSE06": 234.97, "PBEsol": 234.21}]}, {"quantity": "shift from free MoO2Cl2's Mo bonded to 2 O and 2 Cl, in eV", "methods_and_checks": ["Plane-wave PAW DFT in VASP 6.6.1, as the difference of total energies with and without a core hole, corrected on a surface for the hole's periodic images. Each functional takes the same structure, which r²SCAN+rVV10 in our DFT code relaxed, mostly from a learned potential's proposal. Each element's binding energies are tied to one measured line, so the functionals' agreement on their size shows little, and it's their changes between members that test them. The runs have a frozen core, and on our test molecules r²SCAN's 2p shifts of Al, Si, P and S were on average 6 to 7% larger than all-electron PySCF's, by up to 0.6 eV, and some metals' were off by as large a share or more. A small shift whose initial- and final-state parts nearly cancel can be off by a larger one. A member with unlike atoms of an element gives the sort that its note names. Unless the quantity names an element, that atom can be of another element from one member to the next, as the one that binds comes first. Outside metals each face has its own zero, its vacuum level, so a change of binding energy between faces includes that of their potentials, and spectra wouldn't show it as it stands. Members can differ in their site and coverage, and their own records have the known errors."], "members": [{"member": "bare Si(111), with adatoms and rest atoms (2×2)", "note": "3d5/2 of Mo in ClMoO2, bonded to 2 O and Cl, and to Si of the surface; counted from free MoO2Cl2's Mo bonded to 2 O and 2 Cl; its own record has a doubt; its sort is unchecked against measurements. Its energy was slow to settle, probably as electrons drifted into a level that the hole pulls down, so every functional's value may include some or all of that transfer.", "r²SCAN": -5.76, "HSE06": -6.36, "PBEsol": -5.38}, {"member": "Si(111), with one H on each top Si atom", "note": "3d5/2 of Mo in Cl2HMoO2, bonded to 2 O, H and 2 Cl, and to Si of the surface; counted from free MoO2Cl2's Mo bonded to 2 O and 2 Cl; its own record has a doubt; its sort is unchecked against measurements. Its energy was slow to settle, probably as electrons drifted into a level that the hole pulls down, so every functional's value may include some or all of that transfer.", "r²SCAN": -4.87, "HSE06": -5.18, "PBEsol": -4.69}, {"member": "Si(111), with one OH on each top Si atom", "note": "3d5/2 of Mo in Cl2MoO2, bonded to 2 O and 2 Cl, and to 2 O of the surface; counted from free MoO2Cl2's Mo bonded to 2 O and 2 Cl; its own record has a doubt; its sort is unchecked against measurements. Its energy was slow to settle, probably as electrons drifted into a level that the hole pulls down, so every functional's value may include some or all of that transfer. Its values, but for PBEsol's, are from a second start, which stops sooner, with less transfer of electrons, and where a transfer is real the first may be the better.", "r²SCAN": -5.1, "HSE06": -5.3, "PBEsol": -4.94}], "agreement": {"margin": 0.1, "all methods": {"on_each_member's_sign": {"agree": 3, "disagree": 0}, "on_each_pair's_order": {"agree": 3, "disagree": 0}}, "HSE06 against r²SCAN": {"on_each_member's_sign": {"agree": 3, "disagree": 0}, "on_each_pair's_order": {"agree": 3, "disagree": 0}, "mean_difference": -0.37, "mean_absolute_difference_as_percent_of_the_mean_size": 7.1, "mean_absolute_difference_in_changes_between_members_as_percent_of_their_mean_size": 44.9}, "PBEsol against r²SCAN": {"on_each_member's_sign": {"agree": 3, "disagree": 0}, "on_each_pair's_order": {"agree": 3, "disagree": 0}, "mean_difference": 0.24, "mean_absolute_difference_as_percent_of_the_mean_size": 4.6, "mean_absolute_difference_in_changes_between_members_as_percent_of_their_mean_size": 24.7}}}, {"quantity": "Cl 2p3/2 binding energy from the clean face's vacuum level, in eV", "methods_and_checks": ["Plane-wave PAW DFT in VASP 6.6.1, as the difference of total energies with and without a core hole, corrected on a surface for the hole's periodic images. Each functional takes the same structure, which r²SCAN+rVV10 in our DFT code relaxed, mostly from a learned potential's proposal. Each element's binding energies are tied to one measured line, so the functionals' agreement on their size shows little, and it's their changes between members that test them. The runs have a frozen core, and on our test molecules r²SCAN's 2p shifts of Al, Si, P and S were on average 6 to 7% larger than all-electron PySCF's, by up to 0.6 eV, and some metals' were off by as large a share or more. A small shift whose initial- and final-state parts nearly cancel can be off by a larger one. A member with unlike atoms of an element gives the sort that its note names. Unless the quantity names an element, that atom can be of another element from one member to the next, as the one that binds comes first. Outside metals each face has its own zero, its vacuum level, so a change of binding energy between faces includes that of their potentials, and spectra wouldn't show it as it stands. Members can differ in their site and coverage, and their own records have the known errors."], "members": [{"member": "bare Si(111), with adatoms and rest atoms (2×2)", "note": "2p3/2 of Cl, bonded to Si of the surface; its sort is unchecked against measurements", "r²SCAN": 203.86, "HSE06": 203.77, "PBEsol": 203.82}, {"member": "Si(111), with one H on each top Si atom", "note": "2p3/2 of Cl in Cl2HMoO2, bonded to Mo; its sort is unchecked against measurements", "r²SCAN": 202.2, "HSE06": 202.08, "PBEsol": 202.35}, {"member": "Si(111), with one OH on each top Si atom", "note": "2p3/2 of Cl in Cl2MoO2, bonded to Mo; its sort is unchecked against measurements", "r²SCAN": 202.21, "HSE06": 202.13, "PBEsol": 202.37}], "agreement": {"margin": 0.1, "all methods": {"on_each_member's_sign": {"agree": 3, "disagree": 0}, "on_each_pair's_order": {"agree": 2, "disagree": 0, "too_close_to_tell": 1}}, "HSE06 against r²SCAN": {"on_each_member's_sign": {"agree": 3, "disagree": 0}, "on_each_pair's_order": {"agree": 2, "disagree": 0, "too_close_to_tell": 1}, "mean_difference": -0.0967, "mean_absolute_difference_as_percent_of_the_mean_size": 0.0, "mean_absolute_difference_in_changes_between_members_as_percent_of_their_mean_size": 2.4}, "PBEsol against r²SCAN": {"on_each_member's_sign": {"agree": 3, "disagree": 0}, "on_each_pair's_order": {"agree": 2, "disagree": 0, "too_close_to_tell": 1}, "mean_difference": 0.09, "mean_absolute_difference_as_percent_of_the_mean_size": 0.1, "mean_absolute_difference_in_changes_between_members_as_percent_of_their_mean_size": 12.0}}}, {"quantity": "shift from free MoO2Cl2's Cl bonded to Mo, in eV", "methods_and_checks": ["Plane-wave PAW DFT in VASP 6.6.1, as the difference of total energies with and without a core hole, corrected on a surface for the hole's periodic images. Each functional takes the same structure, which r²SCAN+rVV10 in our DFT code relaxed, mostly from a learned potential's proposal. Each element's binding energies are tied to one measured line, so the functionals' agreement on their size shows little, and it's their changes between members that test them. The runs have a frozen core, and on our test molecules r²SCAN's 2p shifts of Al, Si, P and S were on average 6 to 7% larger than all-electron PySCF's, by up to 0.6 eV, and some metals' were off by as large a share or more. A small shift whose initial- and final-state parts nearly cancel can be off by a larger one. A member with unlike atoms of an element gives the sort that its note names. Unless the quantity names an element, that atom can be of another element from one member to the next, as the one that binds comes first. Outside metals each face has its own zero, its vacuum level, so a change of binding energy between faces includes that of their potentials, and spectra wouldn't show it as it stands. Members can differ in their site and coverage, and their own records have the known errors."], "members": [{"member": "bare Si(111), with adatoms and rest atoms (2×2)", "note": "2p3/2 of Cl, bonded to Si of the surface; counted from free MoO2Cl2's Cl bonded to Mo; its sort is unchecked against measurements", "r²SCAN": -2.68, "HSE06": -2.82, "PBEsol": -2.75}, {"member": "Si(111), with one H on each top Si atom", "note": "2p3/2 of Cl in Cl2HMoO2, bonded to Mo; counted from free MoO2Cl2's Cl bonded to Mo; its sort is unchecked against measurements", "r²SCAN": -4.34, "HSE06": -4.51, "PBEsol": -4.22}, {"member": "Si(111), with one OH on each top Si atom", "note": "2p3/2 of Cl in Cl2MoO2, bonded to Mo; counted from free MoO2Cl2's Cl bonded to Mo; its sort is unchecked against measurements", "r²SCAN": -4.34, "HSE06": -4.46, "PBEsol": -4.2}], "agreement": {"margin": 0.1, "all methods": {"on_each_member's_sign": {"agree": 3, "disagree": 0}, "on_each_pair's_order": {"agree": 2, "disagree": 0, "too_close_to_tell": 1}}, "HSE06 against r²SCAN": {"on_each_member's_sign": {"agree": 3, "disagree": 0}, "on_each_pair's_order": {"agree": 2, "disagree": 0, "too_close_to_tell": 1}, "mean_difference": -0.143, "mean_absolute_difference_as_percent_of_the_mean_size": 3.8, "mean_absolute_difference_in_changes_between_members_as_percent_of_their_mean_size": 3.0}, "PBEsol against r²SCAN": {"on_each_member's_sign": {"agree": 3, "disagree": 0}, "on_each_pair's_order": {"agree": 2, "disagree": 0, "too_close_to_tell": 1}, "mean_difference": 0.0633, "mean_absolute_difference_as_percent_of_the_mean_size": 2.9, "mean_absolute_difference_in_changes_between_members_as_percent_of_their_mean_size": 12.7}}}, {"quantity": "O 1s binding energy from the clean face's vacuum level, in eV", "methods_and_checks": ["Plane-wave PAW DFT in VASP 6.6.1, as the difference of total energies with and without a core hole, corrected on a surface for the hole's periodic images. Each functional takes the same structure, which r²SCAN+rVV10 in our DFT code relaxed, mostly from a learned potential's proposal. Each element's binding energies are tied to one measured line, so the functionals' agreement on their size shows little, and it's their changes between members that test them. The runs have a frozen core, and on our test molecules r²SCAN's 2p shifts of Al, Si, P and S were on average 6 to 7% larger than all-electron PySCF's, by up to 0.6 eV, and some metals' were off by as large a share or more. A small shift whose initial- and final-state parts nearly cancel can be off by a larger one. A member with unlike atoms of an element gives the sort that its note names. Unless the quantity names an element, that atom can be of another element from one member to the next, as the one that binds comes first. Outside metals each face has its own zero, its vacuum level, so a change of binding energy between faces includes that of their potentials, and spectra wouldn't show it as it stands. Members can differ in their site and coverage, and their own records have the known errors."], "members": [{"member": "bare Si(111), with adatoms and rest atoms (2×2)", "note": "1s of O in ClMoO2, bonded to Mo, and to Si of the surface; its sort is unchecked against measurements", "r²SCAN": 535.63, "HSE06": 535.47, "PBEsol": 535.75}, {"member": "Si(111), with one H on each top Si atom", "note": "1s of O in Cl2HMoO2, bonded to Mo, and to 2 Si of the surface; its sort is unchecked against measurements", "r²SCAN": 536.56, "HSE06": 536.5, "PBEsol": 536.62}, {"member": "Si(111), with one OH on each top Si atom", "note": "1s of O in Cl2MoO2, bonded to Mo, and to 2 Si of the surface; its sort is unchecked against measurements", "r²SCAN": 536.09, "HSE06": 536.12, "PBEsol": 536.11}], "agreement": {"margin": 0.1, "all methods": {"on_each_member's_sign": {"agree": 3, "disagree": 0}, "on_each_pair's_order": {"agree": 3, "disagree": 0}}, "HSE06 against r²SCAN": {"on_each_member's_sign": {"agree": 3, "disagree": 0}, "on_each_pair's_order": {"agree": 3, "disagree": 0}, "mean_difference": -0.0633, "mean_absolute_difference_as_percent_of_the_mean_size": 0.0, "mean_absolute_difference_in_changes_between_members_as_percent_of_their_mean_size": 20.4}, "PBEsol against r²SCAN": {"on_each_member's_sign": {"agree": 3, "disagree": 0}, "on_each_pair's_order": {"agree": 3, "disagree": 0}, "mean_difference": 0.0667, "mean_absolute_difference_as_percent_of_the_mean_size": 0.0, "mean_absolute_difference_in_changes_between_members_as_percent_of_their_mean_size": 10.8}}}, {"quantity": "shift from free MoO2Cl2's O bonded to Mo, in eV", "methods_and_checks": ["Plane-wave PAW DFT in VASP 6.6.1, as the difference of total energies with and without a core hole, corrected on a surface for the hole's periodic images. Each functional takes the same structure, which r²SCAN+rVV10 in our DFT code relaxed, mostly from a learned potential's proposal. Each element's binding energies are tied to one measured line, so the functionals' agreement on their size shows little, and it's their changes between members that test them. The runs have a frozen core, and on our test molecules r²SCAN's 2p shifts of Al, Si, P and S were on average 6 to 7% larger than all-electron PySCF's, by up to 0.6 eV, and some metals' were off by as large a share or more. A small shift whose initial- and final-state parts nearly cancel can be off by a larger one. A member with unlike atoms of an element gives the sort that its note names. Unless the quantity names an element, that atom can be of another element from one member to the next, as the one that binds comes first. Outside metals each face has its own zero, its vacuum level, so a change of binding energy between faces includes that of their potentials, and spectra wouldn't show it as it stands. Members can differ in their site and coverage, and their own records have the known errors."], "members": [{"member": "bare Si(111), with adatoms and rest atoms (2×2)", "note": "1s of O in ClMoO2, bonded to Mo, and to Si of the surface; counted from free MoO2Cl2's O bonded to Mo; its sort is unchecked against measurements", "r²SCAN": -2.77, "HSE06": -2.98, "PBEsol": -2.71}, {"member": "Si(111), with one H on each top Si atom", "note": "1s of O in Cl2HMoO2, bonded to Mo, and to 2 Si of the surface; counted from free MoO2Cl2's O bonded to Mo; its sort is unchecked against measurements", "r²SCAN": -1.84, "HSE06": -1.94, "PBEsol": -1.85}, {"member": "Si(111), with one OH on each top Si atom", "note": "1s of O in Cl2MoO2, bonded to Mo, and to 2 Si of the surface; counted from free MoO2Cl2's O bonded to Mo; its sort is unchecked against measurements", "r²SCAN": -2.31, "HSE06": -2.33, "PBEsol": -2.36}], "agreement": {"margin": 0.1, "all methods": {"on_each_member's_sign": {"agree": 3, "disagree": 0}, "on_each_pair's_order": {"agree": 3, "disagree": 0}}, "HSE06 against r²SCAN": {"on_each_member's_sign": {"agree": 3, "disagree": 0}, "on_each_pair's_order": {"agree": 3, "disagree": 0}, "mean_difference": -0.11, "mean_absolute_difference_as_percent_of_the_mean_size": 4.8, "mean_absolute_difference_in_changes_between_members_as_percent_of_their_mean_size": 20.4}, "PBEsol against r²SCAN": {"on_each_member's_sign": {"agree": 3, "disagree": 0}, "on_each_pair's_order": {"agree": 3, "disagree": 0}, "mean_difference": 0.0, "mean_absolute_difference_as_percent_of_the_mean_size": 1.7, "mean_absolute_difference_in_changes_between_members_as_percent_of_their_mean_size": 11.8}}}, {"quantity": "shift from the substrate's own line, of a surface atom that the species has changed, in eV", "methods_and_checks": ["Plane-wave PAW DFT in VASP 6.6.1, as the difference of total energies with and without a core hole, corrected on a surface for the hole's periodic images. Each functional takes the same structure, which r²SCAN+rVV10 in our DFT code relaxed, mostly from a learned potential's proposal. Each element's binding energies are tied to one measured line, so the functionals' agreement on their size shows little, and it's their changes between members that test them. The runs have a frozen core, and on our test molecules r²SCAN's 2p shifts of Al, Si, P and S were on average 6 to 7% larger than all-electron PySCF's, by up to 0.6 eV, and some metals' were off by as large a share or more. A small shift whose initial- and final-state parts nearly cancel can be off by a larger one. A member with unlike atoms of an element gives the sort that its note names. Unless the quantity names an element, that atom can be of another element from one member to the next, as the one that binds comes first. Outside metals each face has its own zero, its vacuum level, so a change of binding energy between faces includes that of their potentials, and spectra wouldn't show it as it stands. Members can differ in their site and coverage, and their own records have the known errors."], "members": [{"member": "bare Si(111), with adatoms and rest atoms (2×2)", "note": "2p3/2 of surface Si bonded to 2 Si, and to O of the species; its sort is unchecked against measurements", "r²SCAN": 0.82, "HSE06": 0.91, "PBEsol": 0.7}, {"member": "Si(111), with one H on each top Si atom", "note": "2p3/2 of surface Si bonded to H and 2 Si, and to O of the species; its sort is unchecked against measurements", "r²SCAN": 0.97, "HSE06": 0.94, "PBEsol": 0.83}, {"member": "Si(111), with one OH on each top Si atom", "note": "2p3/2 of surface Si bonded to O and 2 Si, and to O of the species; its sort is unchecked against measurements", "r²SCAN": 1.5, "HSE06": 1.48, "PBEsol": 1.31}], "agreement": {"margin": 0.1, "all methods": {"on_each_member's_sign": {"agree": 3, "disagree": 0}, "on_each_pair's_order": {"agree": 2, "disagree": 0, "too_close_to_tell": 1}}, "HSE06 against r²SCAN": {"on_each_member's_sign": {"agree": 3, "disagree": 0}, "on_each_pair's_order": {"agree": 2, "disagree": 0, "too_close_to_tell": 1}, "mean_difference": 0.0133, "mean_absolute_difference_as_percent_of_the_mean_size": 4.3, "mean_absolute_difference_in_changes_between_members_as_percent_of_their_mean_size": 17.6}, "PBEsol against r²SCAN": {"on_each_member's_sign": {"agree": 3, "disagree": 0}, "on_each_pair's_order": {"agree": 3, "disagree": 0}, "mean_difference": -0.15, "mean_absolute_difference_as_percent_of_the_mean_size": 13.7, "mean_absolute_difference_in_changes_between_members_as_percent_of_their_mean_size": 10.3}}}]}